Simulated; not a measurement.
{"formula": "BaAg2Al", "space_group": "P6_3/mmc", "property": "optical response and colour of a metal", "method": {"name": "r²SCAN", "program": "dft", "known_error": "In our tests on 21 metals, its reflectance near 633 nm missed the measured one by 4 percentage points in the median, but by 19 to 28 in copper, TiN and AuAl₂, and in an earlier test by 38 in VN."}, "notes": ["The spectrum is that of independent particles, without local fields or spin–orbit coupling. The free electrons' damping isn't calculated, but taken as 0.1 eV. The transitions between bands are smeared by 0.1 eV, and their lifetimes, which would smooth peaks and dips, are left out.", "A reflectance is a flat surface's at normal incidence, and the colour is that of its mirror reflection in daylight. They and ε are means over polarisations. The film is free-standing and has that mean ε, and the sunlight is AM1.5G. The sphere is far smaller than the wavelength, and a value for a range is a mean over photon energy. The dip is the lowest clear local minimum from 390 to 750 nm, and its place is only rough.", "r²SCAN puts the filled d bands of Ag too high, so any transitions from them begin too low, in a true metal by some tenths of an eV.", "The lowest plasmon is taken as the first energy at which ε₁ rises through zero with an ε₂ under 2, or under 5 if that zero is sharp. The strongest peak of energy loss can lie far higher."], "structure": {"cell": {"a": 4.621, "c": 11.636}, "sites": [["Ba", "2c", "1/3", "2/3", 0.25], ["Ag", "4f", "1/3", "2/3", 0.5411], ["Al", "2a", 0, 0, 0]], "relaxed_in": "r²SCAN", "starting_structure": "a guess, made by putting other elements into a known structure and scaling its cell"}, "values": {"unscreened_plasma_energy_of_free_electrons_eV": 5.01, "least_unscreened_plasma_energy_over_polarisations_eV": 1.99, "polarisation_of_plasmon_and_onset": "across c", "lowest_plasmon_eV": 2.96, "interband_onset_eV": null, "width_of_clear_window_above_plasmon_eV": 0.0, "reflectance_percent": {"450 nm": 50, "550 nm": 67, "633 nm": 70, "650 nm": 68}, "permittivity_at_633_nm": {"ε1": -9.6, "ε2": 10}, "dip_in_reflectance": {"wavelength_nm": 410, "reflectance_percent": 21}, "interband_ε2": {"0.5 eV": 30, "0.75 eV": 27, "1 eV": 21, "1.25 eV": 14, "1.5 eV": 11, "2 eV": 8.8, "3 eV": 3.6, "5 eV": 3.9}, "plasmonic_quality_−ε1/ε2_at_633_nm": 0.94, "colour_CIELAB": {"L*": 85, "a*": -3, "b*": 18, "C*": 18}, "sunlight_absorbed_by_an_opaque_piece_percent": 36, "daylight_through_a_10_nm_film_percent": 52, "width_of_hyperbolic_range_eV": 0.0, "absorption_of_a_small_sphere_in_water_um2_per_um3": {"400 to 700 nm": 40, "700 to 1350 nm": 5.5}, "mean_interband_ε2_from_800_to_2500_nm": 20}, "ground_state": {"method": "r²SCAN", "program": "dft", "energy_above_hull_meV_per_atom": 44, "magnetic_order": "none"}, "notes_on_the_results": {"notes": ["The free electrons' plasma energy is 5.01 eV (6.0 across c and 2.0 along c). The plasmon is given for light polarised across c, where the crystal conducts best. With the transitions between bands, the lowest plasmon lies at 2.96 eV, where that polarisation's ε₁ rises through zero and ε₂, with the free electrons' part, is 2.1. With such a loss a zero counts only if its width is under a fifth of its energy, and this one's width is 0.31 eV. By axis, the lowest plasmons are: 2.96 eV across c and none under 8 eV (a zero at 0.41 eV is too damped) along c.", "Up to 8 eV, the mean ε₂ of the transitions between bands has a local peak of 8.8 at 3.6 eV. For light polarised across c, the ε₂ of the transitions between bands is already over 1 at 0.3 eV, the lowest energy that is looked at, so no onset is given. It is over 1 at the plasmon, so no clear window, in which it would stay under 1, opens there.", "At 633 nm, by axis, ε is −14 + 7.7i across c and −1.4 + 15i along c. Depending on the polarisation, it reflects 79% across c and 51% along c, a contrast of 27 points by the unrounded values.", "Between 0.5 and 5 eV, a small sphere of it in water absorbs with its most prominent peak at 2.72 eV, where its cross-section for each volume is 103 μm² per μm³ and ε is −3.2 + 2.0i for the polarisation that absorbs most. The sphere's plasmon needs ε₁ near −3.5 and a small ε₂.", "From 0.41 eV to 1.91 eV, ε₁ is negative for one polarisation and positive for another, and that is the widest of several such stretches. But to count as hyperbolic it has to be larger in size than ε₂ in both, and no such range is 0.05 eV wide. Within that stretch it comes nearest at 0.68 eV, where ε is −72 + 41i across c and 13 + 21i along c."]}, "run_times": {"this_property": ["r²SCAN single point with independent-particle optics (8 atoms, 400 k-points, 123 bands, k·p interpolation between the k-points): 2.1 min on 4 vCPUs (Intel Xeon)."]}}